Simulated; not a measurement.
{"property": "binding energies and charge levels of a defect pair", "host": "silicon", "formula": "Si", "space_group": "Fd-3m", "defect": "Al on a site of Si next to an interstitial Si", "symbol": "Al_Si–Si_i", "method": "The defects' values and the gaps are calculated by DFT, and not measured. The main ones are the hybrid HSE06's, with r²SCAN's beside them where those were obtained. The program is the DFT code, a plane-wave PAW code, at 420 eV, with one mean-value k-point in each supercell. In every functional the cell is held at r²SCAN's lattice, and the host's sites and the distances between them are r²SCAN's. At each charge r²SCAN relaxed many starts in the small cell (sites, bonds made or broken, spins and random moves), and the best of those in the main cell. HSE06 then relaxed the best few at the charges that might be stable, with further starts where a carrier might settle on one atom. In the main cell the lowest states' energies add r²SCAN's change from that k-point to a 2×2×2 mesh. Charged cells have Kumagai and Oba's correction (Phys. Rev. B 89, 195205), by our own code, with the static permittivity. Band edges are the perfect crystal's in the same functional, a hybrid's from a coarse mesh plus r²SCAN's change to a fine one, and they aren't shifted to the measured gap. As a check of the size, r²SCAN's lowest structures were relaxed again in the large cell. There is no spin–orbit coupling, dispersion term or vibrational energy. Each run's spin is collinear and fixed. Open shells with no net spin were tried only on dangling bonds in a covalent crystal, or where some moments had turned over by themselves. Holes on separate anions were mostly tried only with parallel spins, so their net spin is undecided.", "known_error": "Against 60 measured levels of pairs, most of them in Si and none a deep one in an oxide, this method's HSE06 missed by 0.09 eV on average and by at most 0.42, so close levels or spins may be in the wrong order, and 14 of the 60 came out metastable or at or beyond a band's edge. Against 18 measured binding energies HSE06 missed by 0.21 eV on average and by at most 0.74, nearly always binding too strongly. Other functionals' values weren't checked against measurements. Levels in wide-gap oxides and nitrides are probably less sure, since they move with the share of exact exchange. The large cell moved about 95% of r²SCAN's levels and bindings by 0.09 eV or less, though it tends to move a layered host's further. Searching 61 defects again, with three times the random moves, found a lower state in HSE06 for 5 of them, by 0.2 to 0.5 eV, and at 7 of 183 stable charges.", "definitions": "The two parts are nearest neighbours of their kinds of site, and an interstitial lies beside its partner or on an atom beside it. A binding energy is the separate parts' energy less the pair's, so it's positive where they attract. At a fixed charge the parts share it in the cheapest way that their counted states allow, which may leave a hole (h⁺) or an electron (e⁻) to the crystal. At a given Fermi level each has its own stable charge, and electrons come and go at that level. A neutral defect is the lowest of its neutral state and its charged ones with their carriers given to the crystal, at the band's edge or self-trapped. Each charge has the lowest sites, shape and spin that were found for it, so a level may join states on unlike sites. Levels are thermodynamic. Stable charges, structures and unlabelled values are HSE06's. A level at or just beyond an edge is of a localised state, and may lie inside the real gap, above all where HSE06's is too narrow. Another functional's values are for the same charges, from its own valence band, and may lie outside its own gap. They're left out where no such state was obtained in it, or its lowest isn't counted. A state isn't counted if a carrier has over 30% of its weight spread on the far half of the atoms, so shallow, hydrogen-like levels are missing, and such a donor or acceptor shows as charged across the gap. Nor is one in which the host breaks down at an extreme charge, by joining its anions with more holes than the parts bring or by further atoms leaving their sites, though most that have a milder charge's shape do count, as do most pairs with v_O at +2. Such states weren't searched in full. A state's energy is its cell's less the perfect cell's, with its electrons exchanged at the valence band's top and no reservoir for its atoms. Its nearest atoms are in Å from its middle. An atom's moment is the spin in its share of the cell, which can be a neighbour's dangling bond's. A small v is a vacancy.", "notes_with_values_in_HSE06_unless_they_name_another_method": ["Some of these results are doubtful; see the notes after them."], "band_gap_eV": {"HSE06": 1.14, "r2SCAN": 0.77}, "binding_energies": {"at_fixed_charge": [{"reaction": "Al_Si(-1) + Si_i(+2) + h⁺ → Al_Si–Si_i(+2)", "binding_eV": {"HSE06": 2.1}}, {"reaction": "Al_Si(-1) + Si_i(+2) → Al_Si–Si_i(+1)", "binding_eV": {"HSE06": 1.89, "r2SCAN": 1.88, "r2SCAN_in_the_large_cell": 1.88}}], "by_fermi_level_in_HSE06": [{"fermi_level": "the valence band's top", "reaction": "Al_Si(-1) + Si_i(+2) → Al_Si–Si_i(+2) + e⁻", "binding_eV": {"HSE06": 2.1}}, {"fermi_level": "mid-gap", "reaction": "Al_Si(-1) + Si_i(+2) → Al_Si–Si_i(+1)", "binding_eV": {"HSE06": 1.89}}, {"fermi_level": "the conduction band's bottom", "reaction": "Al_Si(-1) + Si_i(-1) → Al_Si–Si_i(+1) + 3 e⁻", "binding_eV": {"HSE06": 0.87}}], "between_neutral_defects_in_HSE06": {"binding_eV": {"HSE06": 2.06}, "with_their_carriers_in_the_crystal": ["Al_Si–Si_i(+1)", "Al_Si(-1)"]}}, "stable_charges_in_HSE06": [2, 1], "charge_transition_levels": [{"transition": "(+2/+1)", "above_valence_band_eV": {"HSE06": 0.21, "r2SCAN": -0.02, "r2SCAN_in_the_large_cell": -0.02}, "below_conduction_band_in_HSE06_eV": 0.94}], "parts_alone": {"Al_Si": {"stable_charges_in_HSE06": [-1], "charge_transition_levels": []}, "Si_i": {"stable_charges_in_HSE06": [2, 0, -1], "charge_transition_levels": [{"transition": "(+2/0)", "above_valence_band_eV": {"HSE06": 0.66, "r2SCAN": 0.44, "r2SCAN_in_the_large_cell": 0.44}, "below_conduction_band_in_HSE06_eV": 0.49}, {"transition": "(0/-1)", "above_valence_band_eV": {"HSE06": 1.1, "r2SCAN": 0.83, "r2SCAN_in_the_large_cell": 0.8}, "below_conduction_band_in_HSE06_eV": 0.04}], "levels_of_metastable_charges_between": [{"transition": "(+2/+1)", "above_valence_band_eV": {"HSE06": 0.69, "r2SCAN": 0.42, "r2SCAN_in_the_large_cell": 0.42}, "below_conduction_band_in_HSE06_eV": 0.45}, {"transition": "(+1/0)", "above_valence_band_eV": {"HSE06": 0.62, "r2SCAN": 0.46, "r2SCAN_in_the_large_cell": 0.45}, "below_conduction_band_in_HSE06_eV": 0.53}]}}, "states": [{"method": "HSE06, with r²SCAN's change to the finer mesh in its energy", "charge": 3, "stable_for_fermi_levels_eV": null, "net_spin_μB": 0, "structure": "One Al lies between the sites, with 10 Si at 2.48 to 2.78 Å.", "energy_eV": {"HSE06": -535.488}, "of_which_Kumagai_Oba_correction_eV": 1.042}, {"method": "HSE06, with r²SCAN's change to the finer mesh in its energy", "charge": 2, "stable_for_fermi_levels_eV": [0.0, 0.21], "net_spin_μB": 1, "structure": "One Al lies between the sites, with 10 Si at 2.48 to 2.77 Å. Its largest moments, in μB, are 0.22 on Al.", "energy_eV": {"HSE06": -535.725}, "of_which_Kumagai_Oba_correction_eV": 0.501, "nearest_atoms": ["Al 0.00 0.00 0.00", "Si 1.43 -1.43 1.44", "Si -1.44 -1.43 -1.44", "Si -1.44 1.44 1.43", "Si 1.43 1.44 -1.43", "Si 0.00 -2.76 0.00", "Si 2.77 0.01 0.00", "Si 0.00 0.01 -2.77", "Si 0.00 0.01 2.77", "Si -2.77 0.01 0.00", "Si 0.00 2.77 0.00"]}, {"method": "HSE06, with r²SCAN's change to the finer mesh in its energy", "charge": 1, "stable_for_fermi_levels_eV": [0.21, 1.14], "net_spin_μB": 0, "structure": "One Al lies between the sites, with 10 Si at 2.49 to 2.77 Å.", "energy_eV": {"HSE06": -535.519}, "of_which_Kumagai_Oba_correction_eV": 0.155, "nearest_atoms": ["Al 0.00 0.00 0.00", "Si 1.44 1.43 1.44", "Si -1.44 1.43 -1.43", "Si 1.43 -1.44 -1.44", "Si -1.44 -1.44 1.44", "Si -0.01 2.75 0.00", "Si 2.76 -0.01 0.01", "Si -0.01 -0.01 -2.76", "Si 0.00 -0.01 2.77", "Si 0.00 -2.77 0.00", "Si -2.77 -0.01 0.00"], "next_state_found": {"method": "HSE06", "higher_by_eV": {"HSE06": 0.43}, "net_spin_μB": 0, "structure": "One Si lies between the sites, with 1 Al at 2.36 Å and 9 Si at 2.57 to 2.98 Å. One Al lies 0.36 Å from a 4-fold site of Si, with 5 Si at 2.35 to 2.58 Å. Those two atoms are 2.36 Å apart."}}, {"method": "HSE06, with r²SCAN's change to the finer mesh in its energy", "charge": 0, "stable_for_fermi_levels_eV": null, "net_spin_μB": 1, "structure": "One Si lies between the sites, with 1 Al at 2.38 Å and 9 Si at 2.46 to 3.08 Å. One Al lies 0.34 Å from a 4-fold site of Si, with 5 Si at 2.35 to 2.62 Å. Those two atoms are 2.38 Å apart. Its largest moments, in μB, are 0.18 on Si.", "energy_eV": {"HSE06": -533.995}, "of_which_Kumagai_Oba_correction_eV": 0}, {"method": "HSE06, with r²SCAN's change to the finer mesh in its energy", "charge": -1, "stable_for_fermi_levels_eV": null, "net_spin_μB": 0, "structure": "One Si lies between the sites, with 6 Si at 2.31 to 2.96 Å and 1 Al at 2.52 Å. One Al lies between the sites, with 7 Si at 2.38 to 2.79 Å. A 4-fold site of Si is empty, 1.35 Å from the Si and 1.59 Å from the Al. Those two atoms are 2.52 Å apart.", "energy_eV": {"HSE06": -532.862}, "of_which_Kumagai_Oba_correction_eV": 0.039}], "search": {"charges_tried": [-3, -2, -1, 0, 1, 2, 3, 4, 5], "r2SCAN_relaxations_in_the_small_cell": 439, "r2SCAN_relaxations_in_the_main_cell": 28, "HSE06_relaxations": 11}, "host_crystal": {"lattice": "relaxed in r²SCAN", "primitive_cell_Å": ["0.0000 2.7221 -2.7221", "-2.7221 -2.7221 0.0000", "0.0000 2.7221 2.7221"], "atoms_Å": ["Si -2.0415 0.6805 -2.0416", "Si -0.6805 2.0416 2.0416"], "static_permittivity_in_r2SCAN_xx_yy_zz": [11.7, 11.7, 11.7], "supercells": {"small": {"atoms": 64, "nearest_image_Å": 10.9}, "main": {"atoms": 216, "nearest_image_Å": 16.3, "matrix": [[-3, -6, -3], [-3, 0, 3], [-3, 0, -3]], "k_point": [0.23, -0.23, -0.25]}, "large": {"atoms": 512, "nearest_image_Å": 21.8}}}, "notes_on_the_results": {"notes_with_values_in_HSE06_unless_they_name_another_method": ["Al_Si–Si_i(+2) is simply an interstitial Al, since the Si has taken the site back, so its binding is the gain from that exchange.", "Al_Si–Si_i(+1) is simply an interstitial Al, since the Si has taken the site back, so its binding is the gain from that exchange."]}, "run_times": ["search of many r²SCAN relaxations, four at a time, in the small cell, 14 runs (64 to 65 atoms): 233 to 1,497 s each on 16 vCPUs (AMD EPYC, Intel Xeon).", "r²SCAN relaxation, in the main cell, 29 runs: 70 to 318 s each on 8 vCPUs (AMD EPYC, Intel Xeon).", "HSE06 band edges, in the primitive cell (2 atoms): 7 s on 32 vCPUs (AMD EPYC).", "r²SCAN band edges, in the primitive cell, 2 runs (2 atoms): 6 to 14 s each on 32 vCPUs (AMD EPYC).", "HSE06 relaxation, in the main cell, 12 runs: 7 to 17 s each on one H100.", "r²SCAN single point, in the main cell on 2×2×2 k-points, 22 runs: 87 to 479 s each on 16 vCPUs (AMD EPYC, Intel Xeon).", "r²SCAN single point, in the main cell, 8 runs: 56 to 125 s each on 8 vCPUs (AMD EPYC).", "r²SCAN relaxation, in the large cell: 113 s on 32 vCPUs (AMD EPYC).", "r²SCAN relaxation, in the large cell, 3 runs: 8 to 14 s each on one H100."]}